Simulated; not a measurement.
{"material": "Au(111) on Ca-ended CaSnO₃(010) (orthorhombic perovskite structure)", "family": "metal films on oxides and halides", "design": {"metal": "Au(111)", "substrate": "CaSnO3(010):Ca"}, "interface": "Au(111) on Ca-ended CaSnO₃(010) (orthorhombic perovskite structure)", "metal_structure": "fcc", "model": "A clean film on a clean face, at 0 K. It is strained to a common cell with at least six of its atoms to a layer, and never to a smaller one or a multiple of that, even where the two lattices match, so it usually meets the face at many different sites. The work of adhesion is the work to part them, or twice the metal's surface energy if that is less. The contact angle follows from it by the Young–Dupré equation.", "method": "r²SCAN+rVV10 with PAW at 450 eV, in the DFT code. The learned potential PET-MAD searched for the face's reconstruction and the film's placing, and DFT relaxed the lowest that it found, with the ceramic's lower half held and the film's outer layers rigid. There is no dipole correction. Each material's crystal and surface energy, and an insulator's band edges, were calculated once beforehand, and aren't among this design's timed runs.", "check_against_measurements": {"summary": "The work of adhesion was compared with published wetting, mostly read at second hand (Harding 1970, Ogino 1973, Li 1992, Gladkikh 2015, and others). Nearly all is of liquid drops, whose works were divided by 0.78, the median ratio of the liquids' measured tensions to the calculated surface energies. On 46 pairs, changes were 0.73 J/m² off, against 0.84 for predicting none, but changes of substrate alone were no better than predicting none, and Fe, Co and Ni on silica came out about 1 J/m² too low. So the least change is supported only for a change of metal. A single contact angle, fitted to all pairs, does better, at 0.60. Pairs that reacted in the laboratory were left out, though some are allowed here, such as Ti on MgO. The angle was not scored, and the height and the barrier are unchecked. Three pairs that were found later, on Y₂O₃ and BaTiO₃, were missed by 0.4 to 0.6 J/m², and leave those figures nearly as they are. Only 16 of the listed crystals were compared, so the rest are unchecked, as are films of Sb, Bi and compounds.", "properties": {"work of adhesion": {"bar": "missed, with an error in a change of 0.73 J/m² where at most 0.45 was allowed, and 73% of signs right where 80% were needed", "least_change_taken_as_resolved": "0.8 J/m²"}}, "failed": {"a work of adhesion's change between two substrates": "an error in a change of 0.68 J/m², against a bar of 0.45 and 0.60 for predicting no change"}}, "warnings": ["This face's ending names its highest atoms, or an ionic crystal's highest cation, which needn't make up its whole outer plane."], "work_of_adhesion_J_per_m2": 0.84, "work_to_part_J_per_m2": 0.84, "work_to_part_before_sides_relax_J_per_m2": 0.91, "work_to_part_by_PET_MAD_J_per_m2": 0.4, "given_back_as_sides_relax_J_per_m2": {"film": 0.04, "ceramic": 0.03}, "contact_angle_degrees": 109, "metal_surface_energy_J_per_m2": 1.22, "ceramic_surface_energy_mean_of_both_faces_J_per_m2": 1.57, "first_layer_above_highest_ceramic_atom_angstrom": 2.63, "first_layer_to_nearest_ceramic_atom": {"Au–Ca": {"least_angstrom": 3.02, "mean_angstrom": 3.21, "film_atoms": 13, "film_atoms_near_the_least": 11, "near_means_within_angstrom": 0.35}, "Au–O": {"least_angstrom": 2.44, "mean_angstrom": 3.15, "film_atoms": 13, "film_atoms_near_the_least": 5, "near_means_within_angstrom": 0.35}, "Au–Sn": {"least_angstrom": 4.45, "mean_angstrom": 4.87, "film_atoms": 13, "film_atoms_near_the_least": 5, "near_means_within_angstrom": 0.35}}, "in_the_top_angstrom_of_a_cell_of_the_bare_face": "2 O and 2 Ca", "area_angstrom2": 93.5, "film_principal_strains": [0.0418, -0.0514], "angle_as_laid_between_film_shortest_in_plane_bond_and_face_shortest_repeat_degrees": 8.4, "k_mesh": [4, 2, 1], "electron_barrier_with_HSE06_edges_eV": 1.78, "ceramic_HSE06_gap_on_its_mesh_eV": 4.28, "barrier_range_over_the_middle_atoms_eV": 0.16, "barrier_definition": "The bulk's HSE06 conduction edge, lined up on the electrostatic potential at the slab's middle atoms, less the slab's r²SCAN+rVV10 Fermi level. The range is the span of those atoms' line-ups. That span is between single sites of a thin, relaxed slab, and isn't the mean's error. In 173 test designs the innermost atoms alone moved the mean by at most about 0.25 eV.", "bulk_HSE06_and_r2SCAN_edges_seconds_on_16_CPUs": 194, "crystals": ["CaSnO₃ is indexed in Pnma, with a = 5.670 Å, b = 7.870 Å, c = 5.498 Å, as DFT relaxed it. It started from the Crystallography Open Database's entry 9015404, which PET-MAD relaxed first."], "structure_relaxed_by_PET_MAD": {"cell_angstrom": [[5.498, 5.67, 0.0], [-10.995, 5.67, 0.0], [0.0, 0.0, 35.201]], "elements": ["Ca", "Ca", "Ca", "Ca", "Ca", "Ca", "O", "O", "O", "O", "O", "O", "O", "O", "O", "O", "O", "O", "Sn", "Sn", "Sn", "Sn", "Sn", "Sn", "O", "O", "O", "O", "O", "O", "Ca", "Ca", "Ca", "Ca", "Ca", "Ca", "O", "O", "O", "O", "O", "O", "O", "O", "O", "O", "O", "O", "Sn", "Sn", "Sn", "Sn", "Sn", "Sn", "O", "O", "O", "O", "O", "O", "Ca", "Ca", "Ca", "Ca", "Ca", "Ca", "O", "O", "O", "O", "O", "O", "O", "O", "O", "O", "O", "O", "Sn", "Sn", "Sn", "Sn", "Sn", "Sn", "O", "O", "O", "O", "O", "O", "Ca", "Ca", "Ca", "Ca", "Ca", "Ca", "O", "O", "O", "O", "O", "O", "O", "O", "O", "O", "O", "O", "Sn", "Sn", "Sn", "Sn", "Sn", "Sn", "O", "O", "O", "O", "O", "O", "Au", "Au", "Au", "Au", "Au", "Au", "Au", "Au", "Au", "Au", "Au", "Au", "Au", "Au", "Au", "Au", "Au", "Au", "Au", "Au", "Au", "Au", "Au", "Au", "Au", "Au", "Au", "Au", "Au", "Au", "Au", "Au", "Au", "Au", "Au", "Au", "Au", "Au", "Au", "Au", "Au", "Au", "Au", "Au", "Au", "Au", "Au", "Au", "Au", "Au", "Au", "Au"], "positions_angstrom": [[-2.647, 5.314, 19.575], [-8.183, 5.335, 19.563], [2.793, 5.32, 19.58], [-0.028, 8.165, 19.559], [-5.588, 8.183, 19.574], [-0.098, 2.479, 19.576], [-2.276, 3.043, 19.689], [-2.213, 8.744, 19.731], [-7.787, 8.697, 19.735], [4.984, 5.867, 19.7], [-0.463, 5.9, 19.704], [-5.994, 5.904, 19.74], [1.714, 6.762, 18.113], [-3.791, 6.773, 18.171], [-9.303, 6.76, 18.133], [-4.446, 3.942, 18.125], [-4.433, 9.604, 18.157], [1.043, 3.926, 18.146], [-2.752, 2.824, 17.728], [-2.749, 8.49, 17.759], [2.724, 2.811, 17.749], [-5.48, 5.663, 17.756], [-5.498, 11.318, 17.746], [0.017, 5.659, 17.737], [-1.689, 4.563, 17.307], [-7.188, 4.563, 17.332], [3.8, 4.532, 17.321], [-1.053, 1.714, 17.297], [-1.049, 7.398, 17.316], [-6.549, 7.392, 17.344], [2.826, 5.973, 15.762], [-2.673, 5.978, 15.75], [-8.181, 5.964, 15.759], [-0.07, 3.138, 15.748], [-5.573, 3.15, 15.756], [-5.571, 8.798, 15.761], [-3.315, 2.621, 15.749], [-3.307, 8.292, 15.766], [2.187, 2.606, 15.758], [-4.936, 5.471, 15.762], [-10.438, 5.439, 15.759], [0.569, 5.449, 15.752], [-1.083, 1.695, 14.201], [-1.083, 7.366, 14.207], [-6.582, 7.366, 14.207], [-1.665, 4.532, 14.2], [-7.159, 4.529, 14.21], [3.829, 4.53, 14.204], [-5.498, 5.671, 13.781], [-10.998, 5.666, 13.781], [0.0, 5.67, 13.778], [-2.748, 2.833, 13.776], [-2.747, 8.504, 13.782], [2.749, 2.831, 13.78], [-4.413, 3.975, 13.351], [-4.411, 9.642, 13.35], [1.084, 3.97, 13.351], [1.662, 6.809, 13.343], [-3.833, 6.809, 13.351], [-9.331, 6.803, 13.352], [-2.827, 5.364, 11.799], [-8.324, 5.364, 11.799], [2.671, 5.364, 11.799], [0.078, 8.199, 11.799], [-5.42, 8.199, 11.799], [0.078, 2.528, 11.799], [-2.176, 3.053, 11.799], [-2.176, 8.724, 11.799], [-7.674, 8.724, 11.799], [4.925, 5.888, 11.799], [-0.573, 5.888, 11.799], [-6.07, 5.888, 11.799], [1.653, 6.813, 10.271], [-3.844, 6.813, 10.271], [-9.342, 6.813, 10.271], [-4.403, 3.978, 10.271], [-4.403, 9.648, 10.271], [1.094, 3.978, 10.271], [-2.749, 2.826, 9.84], [-2.749, 8.496, 9.84], [-8.247, 8.496, 9.84], [-5.498, 5.661, 9.84], [-5.498, 11.331, 9.84], [-0.001, 5.661, 9.84], [-1.65, 4.507, 9.361], [-7.147, 4.507, 9.361], [3.848, 4.507, 9.361], [-1.101, 1.672, 9.36], [-1.101, 7.342, 9.36], [-6.598, 7.342, 9.36], [2.863, 5.959, 7.794], [-2.634, 5.959, 7.794], [-8.132, 5.959, 7.794], [-0.117, 3.124, 7.794], [-5.614, 3.124, 7.794], [-5.614, 8.794, 7.794], [-3.335, 2.62, 7.878], [-3.335, 8.29, 7.878], [2.163, 2.62, 7.878], [-4.914, 5.455, 7.878], [-10.412, 5.455, 7.878], [0.584, 5.455, 7.878], [-1.174, 1.606, 6.255], [-1.174, 7.276, 6.255], [-6.672, 7.276, 6.255], [-1.578, 4.441, 6.255], [-7.075, 4.441, 6.255], [3.92, 4.441, 6.255], [-5.401, 5.699, 5.933], [-10.898, 5.699, 5.933], [0.097, 5.699, 5.933], [-2.848, 2.864, 5.933], [-2.848, 8.534, 5.933], [2.649, 2.864, 5.933], [-4.482, 3.944, 5.5], [-4.482, 9.614, 5.5], [1.015, 3.944, 5.5], [1.73, 6.779, 5.5], [-3.767, 6.779, 5.5], [-9.265, 6.779, 5.5], [-1.524, 4.015, 22.493], [2.722, 7.098, 22.449], [1.499, 4.502, 22.494], [-3.224, 6.204, 22.522], [-4.472, 3.586, 22.45], [-0.254, 6.611, 22.403], [-6.115, 5.794, 22.242], [-1.965, 8.803, 22.265], [-7.796, 8.021, 22.26], [-9.076, 5.39, 22.52], [-4.838, 8.449, 22.544], [-10.73, 7.589, 22.585], [-6.489, 10.661, 22.438], [-0.122, 5.046, 24.908], [-1.383, 2.436, 24.931], [2.868, 5.516, 24.898], [-1.79, 7.248, 24.854], [-3.095, 4.602, 24.934], [1.121, 7.66, 24.898], [-4.778, 6.79, 24.923], [-6.062, 4.192, 24.8], [-6.445, 9.007, 24.874], [-7.658, 6.418, 24.799], [-3.443, 9.429, 24.926], [-9.362, 8.566, 24.936], [-10.65, 5.932, 24.958], [1.297, 6.056, 27.333], [0.028, 3.439, 27.333], [-1.24, 0.822, 27.333], [-0.394, 8.237, 27.333], [-1.663, 5.62, 27.333], [-2.932, 3.003, 27.333], [-3.355, 7.801, 27.333], [-4.623, 5.184, 27.333], [-5.046, 9.982, 27.333], [-6.315, 7.365, 27.333], [-7.584, 4.748, 27.333], [-8.006, 9.546, 27.333], [-9.275, 6.929, 27.333], [-1.522, 4.021, 29.701], [2.707, 7.074, 29.701], [1.438, 4.457, 29.701], [-3.214, 6.202, 29.701], [-4.482, 3.585, 29.701], [-0.253, 6.638, 29.701], [-6.174, 5.766, 29.701], [-1.945, 8.819, 29.701], [-7.865, 7.947, 29.701], [-9.134, 5.33, 29.701], [-4.905, 8.383, 29.701], [-10.826, 7.51, 29.701], [-6.597, 10.564, 29.701]]}, "structure_relaxed_by_DFT": {"cell_angstrom": [[5.498, 5.67, 0.0], [-10.995, 5.67, 0.0], [0.0, 0.0, 35.201]], "elements": ["Ca", "Ca", "Ca", "Ca", "Ca", "Ca", "O", "O", "O", "O", "O", "O", "O", "O", "O", "O", "O", "O", "Sn", "Sn", "Sn", "Sn", "Sn", "Sn", "O", "O", "O", "O", "O", "O", "Ca", "Ca", "Ca", "Ca", "Ca", "Ca", "O", "O", "O", "O", "O", "O", "O", "O", "O", "O", "O", "O", "Sn", "Sn", "Sn", "Sn", "Sn", "Sn", "O", "O", "O", "O", "O", "O", "Ca", "Ca", "Ca", "Ca", "Ca", "Ca", "O", "O", "O", "O", "O", "O", "O", "O", "O", "O", "O", "O", "Sn", "Sn", "Sn", "Sn", "Sn", "Sn", "O", "O", "O", "O", "O", "O", "Ca", "Ca", "Ca", "Ca", "Ca", "Ca", "O", "O", "O", "O", "O", "O", "O", "O", "O", "O", "O", "O", "Sn", "Sn", "Sn", "Sn", "Sn", "Sn", "O", "O", "O", "O", "O", "O", "Au", "Au", "Au", "Au", "Au", "Au", "Au", "Au", "Au", "Au", "Au", "Au", "Au", "Au", "Au", "Au", "Au", "Au", "Au", "Au", "Au", "Au", "Au", "Au", "Au", "Au", "Au", "Au", "Au", "Au", "Au", "Au", "Au", "Au", "Au", "Au", "Au", "Au", "Au", "Au", "Au", "Au", "Au", "Au", "Au", "Au", "Au", "Au", "Au", "Au", "Au", "Au"], "positions_angstrom": [[-2.655, 5.312, 19.559], [-8.186, 5.33, 19.532], [2.786, 5.313, 19.554], [-0.011, 8.164, 19.53], [-5.557, 8.178, 19.539], [-0.083, 2.469, 19.56], [-2.244, 3.057, 19.661], [-2.182, 8.762, 19.692], [-7.748, 8.702, 19.702], [4.965, 5.868, 19.673], [-0.485, 5.918, 19.675], [-6.011, 5.917, 19.701], [1.706, 6.777, 18.115], [-3.801, 6.791, 18.174], [-9.314, 6.774, 18.139], [-4.429, 3.956, 18.124], [-4.414, 9.618, 18.15], [1.06, 3.939, 18.154], [-2.742, 2.828, 17.715], [-2.737, 8.493, 17.739], [2.731, 2.811, 17.733], [-5.476, 5.665, 17.734], [-5.497, 11.318, 17.731], [0.017, 5.661, 17.724], [-1.679, 4.56, 17.278], [-7.178, 4.562, 17.3], [3.806, 4.527, 17.294], [-1.053, 1.708, 17.272], [-1.049, 7.395, 17.281], [-6.549, 7.386, 17.308], [2.832, 5.978, 15.745], [-2.663, 5.982, 15.729], [-8.175, 5.97, 15.738], [-0.072, 3.142, 15.73], [-5.566, 3.152, 15.733], [-5.571, 8.805, 15.738], [-3.312, 2.617, 15.74], [-3.309, 8.287, 15.755], [2.182, 2.602, 15.748], [-4.925, 5.463, 15.749], [-10.432, 5.435, 15.749], [0.576, 5.444, 15.743], [-1.081, 1.695, 14.193], [-1.08, 7.367, 14.198], [-6.58, 7.366, 14.199], [-1.663, 4.532, 14.193], [-7.158, 4.53, 14.202], [3.83, 4.53, 14.199], [-5.495, 5.672, 13.775], [-10.995, 5.666, 13.775], [0.005, 5.67, 13.773], [-2.747, 2.834, 13.772], [-2.747, 8.505, 13.777], [2.748, 2.832, 13.776], [-4.415, 3.971, 13.348], [-4.414, 9.638, 13.348], [1.083, 3.967, 13.346], [1.667, 6.807, 13.342], [-3.828, 6.806, 13.348], [-9.327, 6.801, 13.35], [-2.827, 5.364, 11.799], [-8.324, 5.364, 11.799], [2.671, 5.364, 11.799], [0.078, 8.199, 11.799], [-5.42, 8.199, 11.799], [0.078, 2.528, 11.799], [-2.176, 3.053, 11.799], [-2.176, 8.724, 11.799], [-7.674, 8.724, 11.799], [4.925, 5.888, 11.799], [-0.573, 5.888, 11.799], [-6.07, 5.888, 11.799], [1.653, 6.813, 10.271], [-3.844, 6.813, 10.271], [-9.342, 6.813, 10.271], [-4.403, 3.978, 10.271], [-4.403, 9.648, 10.271], [1.094, 3.978, 10.271], [-2.749, 2.826, 9.84], [-2.749, 8.496, 9.84], [-8.247, 8.496, 9.84], [-5.498, 5.661, 9.84], [-5.498, 11.331, 9.84], [-0.001, 5.661, 9.84], [-1.65, 4.507, 9.361], [-7.147, 4.507, 9.361], [3.848, 4.507, 9.361], [-1.101, 1.672, 9.36], [-1.101, 7.342, 9.36], [-6.598, 7.342, 9.36], [2.863, 5.959, 7.794], [-2.634, 5.959, 7.794], [-8.132, 5.959, 7.794], [-0.117, 3.124, 7.794], [-5.614, 3.124, 7.794], [-5.614, 8.794, 7.794], [-3.335, 2.62, 7.878], [-3.335, 8.29, 7.878], [2.163, 2.62, 7.878], [-4.914, 5.455, 7.878], [-10.412, 5.455, 7.878], [0.584, 5.455, 7.878], [-1.174, 1.606, 6.255], [-1.174, 7.276, 6.255], [-6.672, 7.276, 6.255], [-1.578, 4.441, 6.255], [-7.075, 4.441, 6.255], [3.92, 4.441, 6.255], [-5.401, 5.699, 5.933], [-10.898, 5.699, 5.933], [0.097, 5.699, 5.933], [-2.848, 2.864, 5.933], [-2.848, 8.534, 5.933], [2.649, 2.864, 5.933], [-4.482, 3.944, 5.5], [-4.482, 9.614, 5.5], [1.015, 3.944, 5.5], [1.73, 6.779, 5.5], [-3.767, 6.779, 5.5], [-9.265, 6.779, 5.5], [-1.476, 4.022, 22.397], [2.772, 7.088, 22.32], [1.545, 4.508, 22.386], [-3.182, 6.204, 22.44], [-4.418, 3.575, 22.343], [-0.206, 6.615, 22.285], [-6.06, 5.788, 22.14], [-1.918, 8.809, 22.192], [-7.744, 8.028, 22.13], [-9.012, 5.412, 22.449], [-4.784, 8.457, 22.455], [-10.673, 7.611, 22.503], [-6.413, 10.677, 22.284], [-0.098, 5.036, 24.764], [-1.374, 2.418, 24.779], [2.889, 5.509, 24.74], [-1.763, 7.236, 24.725], [-3.074, 4.59, 24.789], [1.14, 7.651, 24.746], [-4.762, 6.782, 24.775], [-6.042, 4.186, 24.656], [-6.433, 9.004, 24.712], [-7.622, 6.422, 24.683], [-3.416, 9.422, 24.788], [-9.327, 8.565, 24.79], [-10.638, 5.918, 24.803], [1.245, 6.056, 27.108], [-0.024, 3.439, 27.108], [-1.293, 0.822, 27.108], [-0.447, 8.237, 27.108], [-1.716, 5.62, 27.108], [-2.984, 3.003, 27.108], [-3.407, 7.801, 27.108], [-4.676, 5.184, 27.108], [-5.099, 9.982, 27.108], [-6.367, 7.365, 27.108], [-7.636, 4.748, 27.108], [-8.059, 9.546, 27.108], [-9.328, 6.929, 27.108], [-1.575, 4.021, 29.476], [2.654, 7.074, 29.476], [1.386, 4.457, 29.476], [-3.266, 6.202, 29.476], [-4.535, 3.585, 29.476], [-0.306, 6.638, 29.476], [-6.226, 5.766, 29.476], [-1.998, 8.819, 29.476], [-7.918, 7.946, 29.476], [-9.187, 5.329, 29.476], [-4.958, 8.383, 29.476], [-10.878, 7.51, 29.476], [-6.649, 10.564, 29.476]]}, "run_times": ["search of a film's placings with PET-MAD (172 atoms): 121 s on 16 vCPUs (AMD EPYC).", "r²SCAN+rVV10 relaxation of a slab, 5 runs (52 to 172 atoms): 67 to 892 s each on 16 vCPUs (AMD EPYC, Intel Xeon).", "r²SCAN+rVV10 levels of a slab (172 atoms): 246 s on 16 vCPUs (AMD EPYC)."]}